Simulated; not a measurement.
{"formula": "C18H13Cl2NO3", "space_group": "P-1", "property": "spin–orbit splittings at the band edges", "method": {"name": "r²SCAN with spin–orbit coupling", "program": "dft", "known_error": "In our tests on 11 semiconductors with no atom heavier than tellurium, r²SCAN's split-off energies were typically 5% under the measured ones (in Carrier and Wei, arXiv:cond-mat/0403409), while its gaps are usually too narrow, and its spin splittings have had only one test against measurement (Sakano et al., arXiv:1205.3005)."}, "notes": ["The bands, and so the gap, were made self-consistent with spin–orbit coupling, with no atom moved.", "The crystal has an inversion, which with time reversal keeps every level twofold, so no band's spins are split.", "Coordinates of k are in the reciprocal axes of the conventional cell.", "The remaining notes are on the crystal's structure and ground state.", "In a crystal of molecules, the gap in r²SCAN+rVV10 was typically 35 to 45% narrower than by G₀W₀ in our tests."], "values": {"r²SCAN_gap_without_the_coupling_eV": 2.92, "r²SCAN_gap_with_the_coupling_eV": 2.92, "valence_top_at": "near k = (0.29, −0.33, 0.12)", "conduction_bottom_at": "zone-boundary point k = (0, 0.5, 0)", "valence_spin_splitting_meV": 0, "valence_spin_splitting_coefficient_α_eV_Å": 0, "conduction_spin_splitting_meV": 0, "conduction_spin_splitting_coefficient_α_eV_Å": 0}, "structure": {"cell": {"a": 7.085, "b": 9.224, "c": 13.114, "alpha": 108.39, "beta": 91.65, "gamma": 108.6}, "sites": [["C", "2i", 0.0209, 0.1408, 0.418], ["C", "2i", 0.0192, 0.9666, 0.2345], ["C", "2i", 0.0124, 0.4516, 0.7314], ["C", "2i", 0.0944, 0.034, 0.3443], ["C", "2i", 0.0909, 0.5312, 0.8506], ["C", "2i", 0.1326, 0.9886, 0.8032], ["C", "2i", 0.1343, 0.8209, 0.6216], ["C", "2i", 0.2063, 0.0458, 0.9184], ["C", "2i", 0.213, 0.8844, 0.7307], ["C", "2i", 0.2245, 0.8037, 0.9732], ["C", "2i", 0.2534, 0.9748, 0.9886], ["C", "2i", 0.3198, 0.2251, 0.0803], ["C", "2i", 0.3873, 0.3853, 0.1627], ["C", "2i", 0.404, 0.5243, 0.1368], ["C", "2i", 0.4451, 0.4005, 0.2698], ["C", "2i", 0.4569, 0.3078, 0.6776], ["C", "2i", 0.4812, 0.6769, 0.2167], ["C", "2i", 0.4767, 0.4463, 0.6512], ["H", "2i", -0.0171, 0.4854, 0.9007], ["H", "2i", 0.0172, 0.6789, 0.2929], ["H", "2i", 0.0818, 0.1925, 0.5034], ["H", "2i", 0.0846, 0.8876, 0.1793], ["H", "2i", 0.1275, 0.5306, 0.2873], ["H", "2i", 0.1218, 0.5013, 0.6835], ["H", "2i", 0.2328, 0.5175, 0.8714], ["H", "2i", 0.3353, 0.8548, 0.7598], ["H", "2i", 0.3576, 0.5139, 0.0546], ["H", "2i", 0.3963, 0.1881, 0.6155], ["H", "2i", 0.4294, 0.2919, 0.2894], ["H", "2i", 0.4296, 0.4347, 0.5686], ["H", "2i", 0.4895, 0.7831, 0.196], ["O", "2i", 0.1249, 0.7035, 0.8758], ["O", "2i", 0.2456, 0.2059, 0.9775], ["O", "2i", 0.2814, 0.76, 0.0429], ["N", "2i", 0.3271, 0.0912, 0.0901], ["Cl", "2i", 0.23, 0.689, 0.5317], ["Cl", "2i", 0.2924, 0.9878, 0.3906]], "relaxed_in": "r²SCAN+rVV10", "starting_structure": "a measured one from the Crystallography Open Database"}, "ground_state": {"method": "r²SCAN+rVV10", "program": "dft", "energy_above_hull_meV_per_atom": 272, "magnetic_order": "none"}, "notes_on_the_results": {"notes": ["Without the coupling, neither edge is a threefold level that lies clear of the other bands, so no split-off energy is given.", "The remaining notes are on the crystal's structure and ground state.", "Its volume ends 8% smaller than in the measured structure from which it began. The calculation leaves out thermal and zero-point expansion."]}, "run_times": {"this_property": ["r²SCAN single point, 2 runs (74 atoms): 17 s (18 k-points) and 18 s (64 k-points) on 16 vCPUs.", "r²SCAN single point with band energies, 3 runs (74 atoms, 18 k-points): from 14 s (bands at 30 k-points) to 83 s (bands at 95 k-points) on 16 vCPUs, summing to 2.6 min.", "r²SCAN+SOC single point with band energies (74 atoms, 18 k-points, with a search for the band edges over many further k-points): 1.7 min on 16 vCPUs (Intel Xeon).", "Together these used 77 vCPU-minutes."]}}